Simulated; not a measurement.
{"formula": "CsAcCoO4", "space_group": "P2_1/m", "property": "band gap", "method": {"name": "HSE06, without phonons or spin–orbit coupling, but for the values that name the coupling", "program": "dft", "known_error": "In our tests on 44 magnetic insulators of 3d metals, HSE06 missed the measured gap, mostly an edge of absorption, by 0.7 eV on average, and was usually too wide."}, "notes": ["Whether the gap is direct is judged in the zone of the magnetic cell, which is twice as large as the crystal's primitive cell and folds its bands.", "Excitations within a partly filled d shell can absorb light far below this gap.", "That is with the moments along c, and is only an estimate, since a magnet's band edges may be other states in the two methods.", "The remaining notes are on the crystal's structure and ground state.", "r²SCAN+U can choose the wrong magnetic order, or give one to a crystal that really has none."], "values": {"band_gap_eV": 3.17, "gap_type": "direct", "least_direct_gap_eV": 3.17, "band_gap_with_spin_orbit_eV": 3.15, "sizes_of_the_largest_moments_within_atomic_spheres_μB": {"Co": 3.02, "O": 0.43}}, "structure": {"cell": {"a": 6.199, "b": 5.858, "c": 8.138, "beta": 106.1}, "sites": [["Cs", "2e", 0.2219, 0.25, 0.4328], ["Co", "2e", 0.728, 0.25, 0.8322], ["Ac", "2e", 0.2655, 0.25, 0.9435], ["O", "2e", 0.9105, 0.25, 0.6982], ["O", "2e", 0.9112, 0.25, 0.0465], ["O", "4f", 0.4602, 0.5126, 0.1821]], "relaxed_in": "r²SCAN+U (U = 2.3 eV on Co)", "starting_structure": "a calculated one from the Alexandria database"}, "ground_state": {"method": "r²SCAN+U", "program": "dft", "energy_above_hull_meV_per_atom": 74, "band_gap_eV": 1.89, "band_gap_with_spin_orbit_eV": 1.87, "magnetic_order": "antiferromagnetic"}, "notes_on_the_results": {"notes": ["The gap with spin–orbit coupling is HSE06's, less the 0.02 eV that the coupling takes from the gap in r²SCAN+U on this structure."]}, "run_times": {"this_property": ["HSE06 single point with band energies (28 atoms, 8 k-points, bands at 3 k-points, spin-polarised): 1.9 min on 32 vCPUs (Intel Xeon)."]}}